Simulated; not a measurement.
{"formula": "Nd(OH)2Cl", "space_group": "P2_1/m", "property": "band gap", "method": {"name": "HSE06, without phonons or spin–orbit coupling", "program": "our DFT code"}, "notes": ["Real 4f levels can lie within the gap, and absorb light below it.", "The remaining notes are on the crystal's structure and ground state.", "Nd is calculated as trivalent, with its 4f electrons held in the core, so their moment and levels are left out. Its PAW file is pslibrary's, regenerated with an added f projector that was set by agreement with VASP."], "structure": {"cell": {"a": 6.226, "b": 3.889, "c": 6.863, "beta": 113.37}, "sites": [["Nd", "2e", 0.188, 0.25, 0.3655], ["O", "2e", 0.0754, 0.25, 0.6654], ["O", "2e", 0.6008, 0.25, 0.419], ["H", "2e", 0.202, 0.25, 0.8041], ["H", "2e", 0.6128, 0.25, 0.2831], ["Cl", "2e", 0.747, 0.25, 0.9412]], "relaxed_in": "r²SCAN", "starting_structure": "a measured one from the Crystallography Open Database"}, "values": {"band_gap_eV": 6.45, "gap_type": "direct", "valence_top_at": "Γ", "conduction_bottom_at": "Γ", "least_direct_gap_eV": 6.45}, "ground_state": {"method": "r²SCAN", "program": "our DFT code", "energy_above_hull_meV_per_atom": 0, "band_gap_eV": 5.46, "magnetic_order_without_4f_moments": "none"}, "notes_on_the_results": {"notes": ["The remaining notes are on the crystal's structure and ground state.", "An estimate puts this formula's other structure higher. It rests on a stored DFT result in VASP's r²SCAN, shifted by a fit to the scale of our DFT code's r²SCAN. Only the shift depends on a structure that a learned potential relaxed."], "on_the_method": {"known_error": "In our tests on 19 crystals other than halides to which it gave over 6 eV, HSE06 missed the measured gap, mostly an edge of absorption, by 0.65 eV on average, and was usually too narrow."}}, "run_times": {"this_property": ["Our DFT code, HSE06 single point with band energies (12 atoms, 45 k-points, bands at 5 k-points): 53 s on 16 vCPUs (AMD EPYC)."]}}